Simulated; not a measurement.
{"formula": "TaCoNi6", "space_group": "P4/mmm", "property": "orbital make-up of the electronic states", "method": {"name": "r²SCAN, with Löwdin's projections of the states", "program": "our DFT code", "known_error": "In our tests on 61 crystals, our DFT code and VASP agreed within 0.05 eV on a centre and 1 point on a share nine times in ten, but another choice of orbitals often changes a share by 10 to 60% of itself, and typically moves a centre by 0.1 eV, or by 0.3 for an early metal's d and 0.7 for a metal's p."}, "notes": ["Our DFT code projects the states on free atoms' orbitals, made orthogonal by Löwdin's method, and our own script averages over energy, so counts and shares are approximate.", "A shell's centre is the mean energy of the middle 80% of its filled states, over all its element's atoms, and its marks are the means around their 10% and 90% points. Its count includes its share of the bonds, so a formally empty shell has one too.", "Energies are from the Fermi level, and states are counted down to −12 eV, or −17 for Ta 5d. A shell may have gaps between its marks, so its centre is a mean and needn't be a level. Weight in a distant band can pull a mark far out, and the centre too.", "Densities of states are of both spins, and are converged to about 5%, except beside narrow peaks and in dips. Those at the Fermi level are averaged over about 0.1 eV, so beside a steep edge they take in its tail.", "The rest of the states lies in shells that aren't named, such as most elements' outer s, or in no orbital, as between the atoms. Most metals' empty p shells aren't projected on, so their neighbours' counts and shares take in part of that weight.", "These states are calculated without spin–orbit coupling, which would split Ta 5d.", "The remaining notes are on the crystal's structure and ground state.", "r²SCAN puts the magnetic metals Cr, Fe and Co too low in energy beside many of their compounds, so one that has been made can seem unstable, most of all where that element is among its competing phases.", "r²SCAN can give a metal moments that are too large, or that the real one lacks, and can choose the wrong order."], "structure": {"cell": {"a": 5.067, "c": 3.539}, "sites": [["Ta", "1a", 0, 0, 0], ["Co", "1c", 0.5, 0.5, 0], ["Ni", "2f", 0, 0.5, 0], ["Ni", "4k", 0.2549, 0.2549, 0.5]], "relaxed_in": "r²SCAN", "starting_structure": "a calculated one from the Alexandria database"}, "values": {"filled_shells": {"Ta 5d": {"electrons_per_atom": 4.1, "centre_eV": -3.6, "lower_mark_eV": -5.3, "upper_mark_eV": -1.3}, "Co 3d": {"electrons_per_atom": 7.6, "centre_eV": -2.98, "lower_mark_eV": -4.9, "upper_mark_eV": -0.6}, "Ni 3d": {"electrons_per_atom": 8.8, "centre_eV": -2.1, "lower_mark_eV": -4.0, "upper_mark_eV": -0.6}}, "states_at_the_fermi_level_per_eV_per_atom": 0.74, "mean_states_per_eV_per_atom_in_ranges_from_the_fermi_level": {"−1.5 to 0 eV": 1.74, "−0.3 to 0 eV": 1.17, "0 to 0.3 eV": 0.48, "0 to 1.5 eV": 0.75}, "shares_at_the_fermi_level_percent": {"Ni 3d": 65, "Co 3d": 25, "Ta 5d": 3, "the rest": 6}, "states_at_the_fermi_level_per_eV_per_atom_of_its_element": {"Ta 5d": 0.2, "Co 3d": 1.49, "Ni 3d": 0.65}}, "ground_state": {"method": "r²SCAN", "program": "our DFT code", "energy_above_hull_meV_per_atom": 48, "magnetic_order": "antiferromagnetic"}, "notes_on_the_results": {"notes": ["Within 1.5 eV of the Fermi level the density of states, per eV and atom and averaged over about 0.1 eV, is highest (2.51) at the lower end of that range. Within 1.5 eV of the Fermi level it is lowest (0.34) at +0.40 eV."]}, "run_times": {"this_property": ["Our DFT code, r²SCAN single point with density of states (16 atoms, 280 k-points, 1,729-point k-mesh for the density of states, spin-polarised): 11 min on 32 vCPUs (Intel Xeon)."]}}